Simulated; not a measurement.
{"formula": "Rb4Fe2S5", "space_group": "P-1", "property": "band gap and magnetic moments under pressure", "method": {"name": "r²SCAN+rVV10, from cells of slightly less and more volume with the shape and atoms relaxed, at 0 K", "program": "dft", "known_error": "In our tests of r²SCAN on nine mostly stiff crystals without moments, the gap's dE/d ln V was on average 1.0 eV from the measured one and its dE/dP 7 meV per GPa, though a soft crystal's error per GPa can be many times that, and those tests say nothing of a magnet's slopes."}, "notes": ["The remaining notes are on the crystal's structure and ground state.", "Without a U, the gap in r²SCAN+rVV10 of a compound with moments on an open d shell can be several times too narrow.", "r²SCAN+rVV10 can choose the wrong magnetic order, or give one to a crystal that really has none."], "caution": "Some of these results are doubtful; see the notes after them.", "values": {"gap_slope_with_pressure_meV_per_GPa": -42.8, "gap_slope_with_log_volume_eV": 0.81, "least_direct_gap_slope_with_log_volume_eV": 0.83, "log_moment_slope_with_log_volume": 0.12, "hydrostatic_bulk_modulus_GPa": 18.9}, "structure": {"cell": {"a": 7.27, "b": 8.558, "c": 10.34, "alpha": 77.73, "beta": 85.51, "gamma": 81}, "sites": [["Rb", "2i", 0.0492, 0.1101, 0.2538], ["Rb", "2i", 0.2188, 0.575, 0.3713], ["Rb", "2i", 0.4033, 0.7902, 0.9898], ["Rb", "2i", 0.4161, 0.8342, 0.5838], ["Fe", "2i", 0.0915, 0.4188, 0.9043], ["Fe", "2i", 0.2689, 0.2341, 0.7174], ["S", "2i", 0.0861, 0.1614, 0.9025], ["S", "2i", 0.1476, 0.1975, 0.5368], ["S", "2i", 0.2034, 0.4485, 0.0932], ["S", "2i", 0.2694, 0.5023, 0.7226], ["S", "2i", 0.4491, 0.909, 0.259]], "relaxed_in": "r²SCAN+rVV10", "starting_structure": "a calculated one from the Materials Project"}, "ground_state": {"method": "r²SCAN+rVV10", "program": "dft", "energy_above_hull_meV_per_atom": 0, "band_gap_eV": 1.29, "magnetic_order": "antiferromagnetic"}, "notes_on_the_results": {"notes": ["With 2% less and more volume (steps of 0.02 in ln V), and the shape and atoms relaxed, in the same magnetic order, the pressure changes by +0.40 and −0.36 GPa, which is a bulk modulus of 18.9 GPa. Each 1% of volume changes a by 0.65%, b by 0.08% and c by 0.29%, and the angles too.", "The r²SCAN+rVV10 gap changes by −16 meV when squeezed and by +16 meV when stretched, so dE/d ln V is 0.81 eV and dE/dP is −42.8 meV per GPa.", "The least direct gap changes by −17 meV when squeezed and by +16 meV when stretched, so its dE/d ln V is 0.83 eV and its dE/dP is −43.7 meV per GPa.", "The integral of the spin density's size, which is 0.76 μB per atom, changes by −0.24% when squeezed and by +0.22% when stretched, so d ln m/d ln V is 0.12.", "A slope of under 1 eV in the volume is within the method's error, so even its sign is unsure."]}, "run_times": {"this_property": ["r²SCAN+rVV10 relaxation in a fixed cell, 11 runs (22 atoms, 72 k-points, spin-polarised): from 61 s (1 step) to 3.5 min (3 steps) on 16 vCPUs, summing to 23 min.", "r²SCAN+rVV10 single point with band energies, 3 runs (22 atoms, 72 k-points, spin-polarised): from 63 s to 75 s (both of those: bands at 38 k-points) on 16 vCPUs (AMD EPYC), summing to 3.5 min.", "Together these used 7.1 vCPU-hours."]}}